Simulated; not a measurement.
{"material": "amorphous Al₀.₇Zr₀.₃O₁.₂N₀.₃ on 4H-SiC", "family": "amorphous insulators on GaN and silicon carbide", "design": {"channel": "4H-SiC", "host": "Al", "guest": "Zr", "share": 0.3, "nitrogen": 0.2}, "what": "one periodic stack of amorphous Al₀.₇Zr₀.₃O₁.₂N₀.₃ and 4H-SiC(0001), with two interfaces", "formula": "Al31Zr13C120H24N15O62Si120", "method": "Quenched from the melt with the learned potential PET-MAD, and partly relaxed in r²SCAN with the channel's inner planes held. The barriers use this stack's line-up, HSE06 edges for the channel, and dielectric-dependent PBE0 edges for the vibrating glass. The channel is two mirrored halves, whose backs are capped with hydrogen and face each other across a gap.", "check_against_measurements": {"summary": "Barriers for holes were compared with 18 photoemission values from three groups, mostly of simple oxides on GaN. A change of insulator within one group's values was 0.63 eV off, against 1.03 eV for predicting no change, but among the metal oxides alone it was hardly better than predicting no change. Barriers for electrons failed the same check (1.6 eV off, no better than no change), and oxynitrides, the interface's own dipole and the other properties are unchecked.", "properties": {"barrier for holes": {"bar": "missed, with an error in a change of 0.63 eV, where 0.5 was allowed and predicting no change gives 1.03", "least_change_taken_as_resolved": "0.65 eV"}}, "failed": {"barrier for electrons": "an error in a change of 1.63 eV, against a bar of 0.50 and 1.60 for predicting no change"}}, "known_limit": "Against 12 measured cases on GaN and SiC, ten of this method's conduction edges were within about 0.8 eV, as often high as low. MgO's was about 3 eV too low, and that of an oxide of Al and Ti 1.5 eV too high. So a change in the barrier for electrons between insulators was no better than predicting none.", "caveats": ["By our own rule, a cell is partly crystallised if its cations' strongest Bragg peak is over half a perfect crystal's. Glassy ones have 0.15 to 0.4 of it, and some lie between.", "The hybrid's gaps of these glasses can miss those of real films by about 2 eV either way. Silica's is 9.9 eV against a measured 8.9 (Afanas'ev and Stesmans, 2000), and MgO's barriers on GaN are 2.3 eV for holes and 0.1 for electrons, against a measured 1.2 and 2.8 (Supardan and colleagues, 2019)."], "against_photoemission": "This very pair wasn't compared. In the check's Al₂O₃ on 4H-SiC, the insulator's conduction edge over the channel's valence edge is 0.82 eV below one group's measured value, and the barrier for holes is 0.71 eV above one group's measured value. Nitrogen moves the valence edge, and this design may miss by another amount.", "quench_ps": 14.1, "partly_crystallised": false, "strongest_bragg_peak_of_the_cations": 0.185, "barriers_ev": {"electrons": 0.436, "holes": 1.607}, "r2scan_gap_at_one_k_point_ev": 2.586, "largest_force_left_ev_angstrom": 0.102, "structure_from_learned_potential": {"lattice_angstrom": [[9.228, 5.328, 0.0], [-9.228, 5.328, 0.0], [0.0, 0.0, 44.336]], "sites_fractional": [["Si", 0.9958, 0.5024, 0.6183], ["Si", 0.1635, 0.8369, 0.6207], ["Si", 0.0018, 0.0005, 0.6177], ["Si", 0.1679, 0.3416, 0.6181], ["Si", 0.3318, 0.6733, 0.6195], ["Si", 0.3348, 0.1737, 0.6209], ["Si", 0.5019, 0.5033, 0.6164], ["Si", 0.6618, 0.8321, 0.6162], ["Si", 0.4969, 0.0002, 0.6179], ["Si", 0.6685, 0.3352, 0.6184], ["Si", 0.8319, 0.6678, 0.6173], ["Si", 0.8382, 0.1664, 0.6184], ["C", 0.1636, 0.6694, 0.6048], ["C", 0.3303, 0.0036, 0.605], ["C", 0.1673, 0.1714, 0.6053], ["C", 0.3344, 0.5053, 0.6045], ["C", 0.4976, 0.8353, 0.6032], ["C", 0.5003, 0.3345, 0.6039], ["C", 0.6669, 0.6683, 0.6028], ["C", 0.8346, 0.0005, 0.6037], ["C", 0.6696, 0.167, 0.6051], ["C", 0.8317, 0.5015, 0.6031], ["C", 0.9991, 0.8345, 0.6041], ["C", 0.9991, 0.3361, 0.6045], ["Si", 0.1661, 0.6676, 0.562], ["Si", 0.3322, 0.0005, 0.5622], ["Si", 0.1673, 0.1674, 0.5619], ["Si", 0.3333, 0.5011, 0.5615], ["Si", 0.4989, 0.8335, 0.5611], ["Si", 0.4998, 0.3328, 0.5615], ["Si", 0.6669, 0.6666, 0.5607], ["Si", 0.8337, 0.0003, 0.5611], ["Si", 0.6673, 0.1666, 0.5618], ["Si", 0.833, 0.5002, 0.5611], ["Si", 0.0002, 0.8334, 0.5614], ["Si", 0.9996, 0.3338, 0.5614], ["C", 0.1667, 0.5, 0.5472], ["C", 0.3333, 0.8333, 0.5472], ["C", 0.1667, 1.0, 0.5472], ["C", 0.3333, 0.3333, 0.5472], ["C", 0.5, 0.6667, 0.5472], ["C", 0.5, 0.1667, 0.5472], ["C", 0.6667, 0.5, 0.5472], ["C", 0.8333, 0.8333, 0.5472], ["C", 0.6667, 1.0, 0.5472], ["C", 0.8333, 0.3333, 0.5472], ["C", 0.0, 0.6667, 0.5472], ["C", 0.0, 0.1667, 0.5472], ["Si", 0.1667, 0.5, 0.5045], ["Si", 0.3333, 0.8333, 0.5045], ["Si", 0.1667, 1.0, 0.5045], ["Si", 0.3333, 0.3333, 0.5045], ["Si", 0.5, 0.6667, 0.5045], ["Si", 0.5, 0.1667, 0.5045], ["Si", 0.6667, 0.5, 0.5045], ["Si", 0.8333, 0.8333, 0.5045], ["Si", 0.6667, 1.0, 0.5045], ["Si", 0.8333, 0.3333, 0.5045], ["Si", 0.0, 0.6667, 0.5045], ["Si", 0.0, 0.1667, 0.5045], ["C", 0.1667, 0.6667, 0.4903], ["C", 0.3333, 0.0, 0.4903], ["C", 0.1667, 0.1667, 0.4903], ["C", 0.3333, 0.5, 0.4903], ["C", 0.5, 0.8333, 0.4903], ["C", 0.5, 0.3333, 0.4903], ["C", 0.6667, 0.6667, 0.4903], ["C", 0.8333, 0.0, 0.4903], ["C", 0.6667, 0.1667, 0.4903], ["C", 0.8333, 0.5, 0.4903], ["C", 0.0, 0.8333, 0.4903], ["C", 0.0, 0.3333, 0.4903], ["Si", 0.1667, 0.6667, 0.4477], ["Si", 0.3333, 0.0, 0.4477], ["Si", 0.1667, 0.1667, 0.4477], ["Si", 0.3333, 0.5, 0.4477], ["Si", 0.5, 0.8333, 0.4477], ["Si", 0.5, 0.3333, 0.4477], ["Si", 0.6667, 0.6667, 0.4477], ["Si", 0.8333, 0.0, 0.4477], ["Si", 0.6667, 0.1667, 0.4477], ["Si", 0.8333, 0.5, 0.4477], ["Si", 0.0, 0.8333, 0.4477], ["Si", 0.0, 0.3333, 0.4477], ["C", 1.0, 0.5, 0.4337], ["C", 0.1667, 0.8333, 0.4337], ["C", 0.0, 0.0, 0.4337], ["C", 0.1667, 0.3333, 0.4337], ["C", 0.3333, 0.6667, 0.4337], ["C", 0.3333, 0.1667, 0.4337], ["C", 0.5, 0.5, 0.4337], ["C", 0.6667, 0.8333, 0.4337], ["C", 0.5, 1.0, 0.4337], ["C", 0.6667, 0.3333, 0.4337], ["C", 0.8333, 0.6667, 0.4337], ["C", 0.8333, 0.1667, 0.4337], ["Si", 1.0, 0.5, 0.3909], ["Si", 0.1667, 0.8333, 0.3909], ["Si", 0.0, 0.0, 0.3909], ["Si", 0.1667, 0.3333, 0.3909], ["Si", 0.3333, 0.6667, 0.3909], ["Si", 0.3333, 0.1667, 0.3909], ["Si", 0.5, 0.5, 0.3909], ["Si", 0.6667, 0.8333, 0.3909], ["Si", 0.5, 1.0, 0.3909], ["Si", 0.6667, 0.3333, 0.3909], ["Si", 0.8333, 0.6667, 0.3909], ["Si", 0.8333, 0.1667, 0.3909], ["C", 0.1667, 0.6667, 0.3767], ["C", 0.3333, 0.0, 0.3767], ["C", 0.1667, 0.1667, 0.3767], ["C", 0.3333, 0.5, 0.3767], ["C", 0.5, 0.8333, 0.3767], ["C", 0.5, 0.3333, 0.3767], ["C", 0.6667, 0.6667, 0.3767], ["C", 0.8333, 0.0, 0.3767], ["C", 0.6667, 0.1667, 0.3767], ["C", 0.8333, 0.5, 0.3767], ["C", 0.0, 0.8333, 0.3767], ["C", 0.0, 0.3333, 0.3767], ["H", 0.1667, 0.6667, 0.3526], ["H", 0.3333, 0.0, 0.3526], ["H", 0.1667, 0.1667, 0.3526], ["H", 0.3333, 0.5, 0.3526], ["H", 0.5, 0.8333, 0.3526], ["H", 0.5, 0.3333, 0.3526], ["H", 0.6667, 0.6667, 0.3526], ["H", 0.8333, 0.0, 0.3526], ["H", 0.6667, 0.1667, 0.3526], ["H", 0.8333, 0.5, 0.3526], ["H", 0.0, 0.8333, 0.3526], ["H", 0.0, 0.3333, 0.3526], ["Si", 0.9963, 0.5046, 0.9985], ["Si", 0.1667, 0.8351, 0.0017], ["Si", 0.0028, 0.0038, 0.0006], ["Si", 0.1679, 0.3367, 0.9998], ["Si", 0.3352, 0.6666, 0.0011], ["Si", 0.3348, 0.1694, 0.001], ["Si", 0.4984, 0.4991, 0.0002], ["Si", 0.6674, 0.8387, 0.9989], ["Si", 0.5, 0.0019, 0.9994], ["Si", 0.6677, 0.3349, 0.9994], ["Si", 0.8294, 0.6716, 0.0018], ["Si", 0.8384, 0.17, 0.9987], ["C", 0.166, 0.6673, 0.0136], ["C", 0.334, 0.0027, 0.0145], ["C", 0.169, 0.1708, 0.0144], ["C", 0.3337, 0.4994, 0.0149], ["C", 0.5004, 0.8363, 0.014], ["C", 0.5019, 0.3342, 0.014], ["C", 0.6617, 0.6689, 0.0142], ["C", 0.8357, 0.0031, 0.0138], ["C", 0.6695, 0.1689, 0.0128], ["C", 0.831, 0.5019, 0.0142], ["C", 0.0005, 0.8365, 0.015], ["C", 0.0016, 0.339, 0.0131], ["Si", 0.1661, 0.6663, 0.0566], ["Si", 0.3336, 0.0005, 0.057], ["Si", 0.1671, 0.1675, 0.057], ["Si", 0.3334, 0.4996, 0.0571], ["Si", 0.5004, 0.834, 0.0566], ["Si", 0.5006, 0.3335, 0.0569], ["Si", 0.6652, 0.6671, 0.0568], ["Si", 0.8336, 0.0005, 0.0565], ["Si", 0.6675, 0.1671, 0.0562], ["Si", 0.8328, 0.4997, 0.0567], ["Si", 0.0001, 0.8341, 0.0572], ["Si", 0.0003, 0.3346, 0.0562], ["C", 0.1667, 0.5, 0.0709], ["C", 0.3333, 0.8333, 0.0709], ["C", 0.1667, 1.0, 0.0709], ["C", 0.3333, 0.3333, 0.0709], ["C", 0.5, 0.6667, 0.0709], ["C", 0.5, 0.1667, 0.0709], ["C", 0.6667, 0.5, 0.0709], ["C", 0.8333, 0.8333, 0.0709], ["C", 0.6667, 1.0, 0.0709], ["C", 0.8333, 0.3333, 0.0709], ["C", 0.0, 0.6667, 0.0709], ["C", 0.0, 0.1667, 0.0709], ["Si", 0.1667, 0.5, 0.1136], ["Si", 0.3333, 0.8333, 0.1136], ["Si", 0.1667, 1.0, 0.1136], ["Si", 0.3333, 0.3333, 0.1136], ["Si", 0.5, 0.6667, 0.1136], ["Si", 0.5, 0.1667, 0.1136], ["Si", 0.6667, 0.5, 0.1136], ["Si", 0.8333, 0.8333, 0.1136], ["Si", 0.6667, 1.0, 0.1136], ["Si", 0.8333, 0.3333, 0.1136], ["Si", 0.0, 0.6667, 0.1136], ["Si", 0.0, 0.1667, 0.1136], ["C", 0.1667, 0.6667, 0.1278], ["C", 0.3333, 0.0, 0.1278], ["C", 0.1667, 0.1667, 0.1278], ["C", 0.3333, 0.5, 0.1278], ["C", 0.5, 0.8333, 0.1278], ["C", 0.5, 0.3333, 0.1278], ["C", 0.6667, 0.6667, 0.1278], ["C", 0.8333, 0.0, 0.1278], ["C", 0.6667, 0.1667, 0.1278], ["C", 0.8333, 0.5, 0.1278], ["C", 0.0, 0.8333, 0.1278], ["C", 0.0, 0.3333, 0.1278], ["Si", 0.1667, 0.6667, 0.1704], ["Si", 0.3333, 0.0, 0.1704], ["Si", 0.1667, 0.1667, 0.1704], ["Si", 0.3333, 0.5, 0.1704], ["Si", 0.5, 0.8333, 0.1704], ["Si", 0.5, 0.3333, 0.1704], ["Si", 0.6667, 0.6667, 0.1704], ["Si", 0.8333, 0.0, 0.1704], ["Si", 0.6667, 0.1667, 0.1704], ["Si", 0.8333, 0.5, 0.1704], ["Si", 0.0, 0.8333, 0.1704], ["Si", 0.0, 0.3333, 0.1704], ["C", 1.0, 0.5, 0.1844], ["C", 0.1667, 0.8333, 0.1844], ["C", 0.0, 0.0, 0.1844], ["C", 0.1667, 0.3333, 0.1844], ["C", 0.3333, 0.6667, 0.1844], ["C", 0.3333, 0.1667, 0.1844], ["C", 0.5, 0.5, 0.1844], ["C", 0.6667, 0.8333, 0.1844], ["C", 0.5, 1.0, 0.1844], ["C", 0.6667, 0.3333, 0.1844], ["C", 0.8333, 0.6667, 0.1844], ["C", 0.8333, 0.1667, 0.1844], ["Si", 1.0, 0.5, 0.2272], ["Si", 0.1667, 0.8333, 0.2272], ["Si", 0.0, 0.0, 0.2272], ["Si", 0.1667, 0.3333, 0.2272], ["Si", 0.3333, 0.6667, 0.2272], ["Si", 0.3333, 0.1667, 0.2272], ["Si", 0.5, 0.5, 0.2272], ["Si", 0.6667, 0.8333, 0.2272], ["Si", 0.5, 1.0, 0.2272], ["Si", 0.6667, 0.3333, 0.2272], ["Si", 0.8333, 0.6667, 0.2272], ["Si", 0.8333, 0.1667, 0.2272], ["C", 0.1667, 0.6667, 0.2414], ["C", 0.3333, 0.0, 0.2414], ["C", 0.1667, 0.1667, 0.2414], ["C", 0.3333, 0.5, 0.2414], ["C", 0.5, 0.8333, 0.2414], ["C", 0.5, 0.3333, 0.2414], ["C", 0.6667, 0.6667, 0.2414], ["C", 0.8333, 0.0, 0.2414], ["C", 0.6667, 0.1667, 0.2414], ["C", 0.8333, 0.5, 0.2414], ["C", 0.0, 0.8333, 0.2414], ["C", 0.0, 0.3333, 0.2414], ["H", 0.1667, 0.6667, 0.2655], ["H", 0.3333, 0.0, 0.2655], ["H", 0.1667, 0.1667, 0.2655], ["H", 0.3333, 0.5, 0.2655], ["H", 0.5, 0.8333, 0.2655], ["H", 0.5, 0.3333, 0.2655], ["H", 0.6667, 0.6667, 0.2655], ["H", 0.8333, 0.0, 0.2655], ["H", 0.6667, 0.1667, 0.2655], ["H", 0.8333, 0.5, 0.2655], ["H", 0.0, 0.8333, 0.2655], ["H", 0.0, 0.3333, 0.2655], ["Zr", 0.4902, 0.2106, 0.8633], ["Al", 0.6623, 0.8695, 0.9246], ["O", 0.3352, 0.4664, 0.7816], ["O", 0.2947, 0.5126, 0.7196], ["N", 0.3443, 0.19, 0.6604], ["O", 0.1565, 0.1479, 0.7946], ["Zr", 0.0727, 0.4193, 0.8654], ["O", 0.6742, 0.8526, 0.9628], ["O", 0.2716, 0.1658, 0.8622], ["O", 0.8214, 0.0163, 0.9076], ["O", 0.5399, 0.9285, 0.9075], ["N", 0.28, 0.9626, 0.9147], ["Al", 0.3712, 0.0065, 0.7933], ["Al", 0.7805, 0.1103, 0.8764], ["Zr", 0.3332, 0.5133, 0.9332], ["N", 0.3836, 0.7576, 0.8516], ["O", 0.0147, 0.7234, 0.9182], ["O", 0.4808, 0.4714, 0.9628], ["Al", 0.5125, 0.0307, 0.7249], ["Al", 0.6861, 0.5671, 0.8342], ["O", 0.115, 0.078, 0.912], ["Al", 0.002, 0.6526, 0.677], ["N", 0.666, 0.3345, 0.657], ["Zr", 0.3447, 0.6062, 0.8173], ["O", 0.6862, 0.9382, 0.8546], ["O", 0.8048, 0.9446, 0.7064], ["Al", 0.6198, 0.5614, 0.8988], ["Al", 0.7409, 0.8471, 0.8281], ["Al", 0.0276, 0.2563, 0.6825], ["N", 0.184, 0.857, 0.7982], ["Zr", 0.0407, 0.9006, 0.7754], ["O", 0.9286, 0.918, 0.8179], ["Al", 0.6314, 0.857, 0.7203], ["O", 0.4603, 0.094, 0.7586], ["O", 0.1377, 0.574, 0.8195], ["O", 0.6047, 0.6673, 0.8209], ["O", 0.5963, 0.688, 0.7385], ["O", 0.4303, 0.7335, 0.7767], ["O", 0.9779, 0.5178, 0.9615], ["Al", 0.2866, 0.3274, 0.8788], ["O", 0.0276, 0.0198, 0.9637], ["N", 0.1499, 0.8356, 0.66], ["N", 0.5418, 0.4312, 0.7073], ["N", 0.4408, 0.386, 0.9053], ["Al", 0.1803, 0.0006, 0.8842], ["O", 0.1529, 0.6785, 0.7017], ["O", 0.1077, 0.9598, 0.7332], ["O", 0.3358, 0.6502, 0.965], ["N", 0.9593, 0.3446, 0.7078], ["O", 0.9762, 0.4972, 0.6553], ["Al", 0.5239, 0.9578, 0.846], ["Al", 0.9046, 0.326, 0.7489], ["O", 0.5335, 0.3984, 0.843], ["Al", 0.5792, 0.267, 0.776], ["O", 0.0279, 0.5804, 0.8699], ["O", 0.6398, 0.1446, 0.8602], ["Al", 0.4898, 0.3233, 0.9409], ["Al", 0.1917, 0.7709, 0.9279], ["Zr", 0.9597, 0.1277, 0.8083], ["O", 0.833, 0.5489, 0.824], ["O", 0.4694, 0.8532, 0.7068], ["Zr", 0.3546, 0.3821, 0.687], ["Al", 0.5013, 0.1614, 0.6744], ["O", 0.8643, 0.1535, 0.657], ["Al", 0.131, 0.5236, 0.7196], ["O", 0.8276, 0.6558, 0.6548], ["Al", 0.8854, 0.5975, 0.9426], ["N", 0.7621, 0.5024, 0.9106], ["Al", 0.5845, 0.911, 0.7804], ["Al", 0.3227, 0.8203, 0.6802], ["O", 0.6562, 0.336, 0.9612], ["Al", 0.9173, 0.6557, 0.8827], ["Zr", 0.944, 0.5614, 0.7864], ["O", 0.6674, 0.8355, 0.6526], ["O", 0.6369, 0.9923, 0.746], ["Zr", 0.1851, 0.7735, 0.8417], ["O", 0.3376, 0.1698, 0.9624], ["O", 0.1489, 0.2046, 0.6997], ["O", 0.0623, 0.5084, 0.7565], ["O", 0.5385, 0.4096, 0.7746], ["N", 0.7686, 0.3746, 0.7643], ["O", 0.9934, 0.9944, 0.6557], ["O", 0.2677, 0.6694, 0.912], ["Al", 0.8223, 0.9671, 0.6689], ["O", 0.6374, 0.1899, 0.704], ["O", 0.3335, 0.6918, 0.6554], ["Zr", 0.1696, 0.0171, 0.6905], ["O", 0.4516, 0.1861, 0.8095], ["O", 0.496, 0.0056, 0.9632], ["O", 0.8299, 0.5299, 0.7011], ["O", 0.0616, 0.8366, 0.8657], ["O", 0.1714, 0.3374, 0.9622], ["O", 0.8218, 0.679, 0.9658], ["Zr", 0.0008, 0.1812, 0.9301], ["Al", 0.4317, 0.7505, 0.8907], ["N", 0.8865, 0.6927, 0.7651], ["O", 0.7548, 0.6634, 0.8692], ["O", 0.5162, 0.5089, 0.6536], ["O", 0.1686, 0.3587, 0.6552], ["O", 0.361, 0.015, 0.7011], ["N", 0.2662, 0.4123, 0.8424], ["O", 0.5089, 0.975, 0.8067], ["O", 0.8592, 0.1783, 0.9621], ["O", 0.5546, 0.2063, 0.913], ["O", 0.7464, 0.9585, 0.7976], ["Al", 0.6703, 0.5011, 0.6738], ["O", 0.364, 0.988, 0.8537], ["Al", 0.4648, 0.0232, 0.9259], ["Al", 0.176, 0.012, 0.9438], ["Al", 0.744, 0.3272, 0.921], ["O", 0.9373, 0.2249, 0.775], ["O", 0.4858, 0.0025, 0.6546], ["Zr", 0.3477, 0.3175, 0.8073], ["Zr", 0.6911, 0.54, 0.7421], ["Al", 0.8005, 0.346, 0.6879], ["N", 0.1586, 0.3636, 0.9018], ["Al", 0.4122, 0.5929, 0.7511], ["N", 0.5416, 0.6805, 0.9091], ["O", 0.86, 0.2747, 0.9025], ["O", 0.1678, 0.8459, 0.9645], ["O", 0.9337, 0.2138, 0.8492]]}, "structure_after_r2scan": {"lattice_angstrom": [[9.228, 5.328, 0.0], [-9.228, 5.328, 0.0], [0.0, 0.0, 44.336]], "sites_fractional": [["Si", 0.996, 0.4989, 0.618], ["Si", 0.1631, 0.8325, 0.6204], ["Si", 0.0015, 0.9973, 0.6173], ["Si", 0.1681, 0.3382, 0.6179], ["Si", 0.3317, 0.6698, 0.6191], ["Si", 0.3347, 0.1694, 0.6207], ["Si", 0.5018, 0.5002, 0.6165], ["Si", 0.6613, 0.829, 0.6161], ["Si", 0.4969, 0.9966, 0.6176], ["Si", 0.6684, 0.3316, 0.6183], ["Si", 0.8315, 0.6644, 0.6174], ["Si", 0.8381, 0.1631, 0.618], ["C", 0.1635, 0.666, 0.6046], ["C", 0.3304, 0.0002, 0.6049], ["C", 0.1672, 0.1683, 0.6053], ["C", 0.3346, 0.5025, 0.6045], ["C", 0.4975, 0.8324, 0.6031], ["C", 0.5003, 0.3317, 0.604], ["C", 0.6666, 0.6655, 0.603], ["C", 0.8341, 0.9974, 0.6035], ["C", 0.6693, 0.1639, 0.605], ["C", 0.8317, 0.4987, 0.6032], ["C", 0.9987, 0.8314, 0.6041], ["C", 0.9993, 0.3331, 0.6044], ["Si", 0.166, 0.667, 0.5619], ["Si", 0.3321, 0.9998, 0.5621], ["Si", 0.1673, 0.1669, 0.5619], ["Si", 0.3335, 0.5007, 0.5616], ["Si", 0.499, 0.833, 0.5611], ["Si", 0.4998, 0.3323, 0.5616], ["Si", 0.6668, 0.6661, 0.5608], ["Si", 0.8335, 0.9997, 0.561], ["Si", 0.6675, 0.1661, 0.5617], ["Si", 0.8329, 0.4998, 0.5611], ["Si", 0.0, 0.8326, 0.5614], ["Si", 0.9996, 0.3333, 0.5614], ["C", 0.1667, 0.5, 0.5472], ["C", 0.3333, 0.8333, 0.5472], ["C", 0.1667, 1.0, 0.5472], ["C", 0.3333, 0.3333, 0.5472], ["C", 0.5, 0.6667, 0.5472], ["C", 0.5, 0.1667, 0.5472], ["C", 0.6667, 0.5, 0.5472], ["C", 0.8333, 0.8333, 0.5472], ["C", 0.6667, 1.0, 0.5472], ["C", 0.8333, 0.3333, 0.5472], ["C", 0.0, 0.6667, 0.5472], ["C", 0.0, 0.1667, 0.5472], ["Si", 0.1667, 0.5, 0.5045], ["Si", 0.3333, 0.8333, 0.5045], ["Si", 0.1667, 1.0, 0.5045], ["Si", 0.3333, 0.3333, 0.5045], ["Si", 0.5, 0.6667, 0.5045], ["Si", 0.5, 0.1667, 0.5045], ["Si", 0.6667, 0.5, 0.5045], ["Si", 0.8333, 0.8333, 0.5045], ["Si", 0.6667, 1.0, 0.5045], ["Si", 0.8333, 0.3333, 0.5045], ["Si", 0.0, 0.6667, 0.5045], ["Si", 0.0, 0.1667, 0.5045], ["C", 0.1667, 0.6667, 0.4903], ["C", 0.3333, 0.0, 0.4903], ["C", 0.1667, 0.1667, 0.4903], ["C", 0.3333, 0.5, 0.4903], ["C", 0.5, 0.8333, 0.4903], ["C", 0.5, 0.3333, 0.4903], ["C", 0.6667, 0.6667, 0.4903], ["C", 0.8333, 0.0, 0.4903], ["C", 0.6667, 0.1667, 0.4903], ["C", 0.8333, 0.5, 0.4903], ["C", 0.0, 0.8333, 0.4903], ["C", 0.0, 0.3333, 0.4903], ["Si", 0.1667, 0.6667, 0.4477], ["Si", 0.3333, 0.0, 0.4477], ["Si", 0.1667, 0.1667, 0.4477], ["Si", 0.3333, 0.5, 0.4477], ["Si", 0.5, 0.8333, 0.4477], ["Si", 0.5, 0.3333, 0.4477], ["Si", 0.6667, 0.6667, 0.4477], ["Si", 0.8333, 0.0, 0.4477], ["Si", 0.6667, 0.1667, 0.4477], ["Si", 0.8333, 0.5, 0.4477], ["Si", 0.0, 0.8333, 0.4477], ["Si", 0.0, 0.3333, 0.4477], ["C", 1.0, 0.5, 0.4337], ["C", 0.1667, 0.8333, 0.4337], ["C", 0.0, 0.0, 0.4337], ["C", 0.1667, 0.3333, 0.4337], ["C", 0.3333, 0.6667, 0.4337], ["C", 0.3333, 0.1667, 0.4337], ["C", 0.5, 0.5, 0.4337], ["C", 0.6667, 0.8333, 0.4337], ["C", 0.5, 1.0, 0.4337], ["C", 0.6667, 0.3333, 0.4337], ["C", 0.8333, 0.6667, 0.4337], ["C", 0.8333, 0.1667, 0.4337], ["Si", 1.0, 0.5, 0.3909], ["Si", 0.1667, 0.8333, 0.3909], ["Si", 0.0, 0.0, 0.3909], ["Si", 0.1667, 0.3333, 0.3909], ["Si", 0.3333, 0.6667, 0.3909], ["Si", 0.3333, 0.1667, 0.3909], ["Si", 0.5, 0.5, 0.3909], ["Si", 0.6667, 0.8333, 0.3909], ["Si", 0.5, 1.0, 0.3909], ["Si", 0.6667, 0.3333, 0.3909], ["Si", 0.8333, 0.6667, 0.3909], ["Si", 0.8333, 0.1667, 0.3909], ["C", 0.1667, 0.6667, 0.3767], ["C", 0.3333, 0.0, 0.3767], ["C", 0.1667, 0.1667, 0.3767], ["C", 0.3333, 0.5, 0.3767], ["C", 0.5, 0.8333, 0.3767], ["C", 0.5, 0.3333, 0.3767], ["C", 0.6667, 0.6667, 0.3767], ["C", 0.8333, 0.0, 0.3767], ["C", 0.6667, 0.1667, 0.3767], ["C", 0.8333, 0.5, 0.3767], ["C", 0.0, 0.8333, 0.3767], ["C", 0.0, 0.3333, 0.3767], ["H", 0.1667, 0.6667, 0.3526], ["H", 0.3333, 0.0, 0.3526], ["H", 0.1667, 0.1667, 0.3526], ["H", 0.3333, 0.5, 0.3526], ["H", 0.5, 0.8333, 0.3526], ["H", 0.5, 0.3333, 0.3526], ["H", 0.6667, 0.6667, 0.3526], ["H", 0.8333, 0.0, 0.3526], ["H", 0.6667, 0.1667, 0.3526], ["H", 0.8333, 0.5, 0.3526], ["H", 0.0, 0.8333, 0.3526], ["H", 0.0, 0.3333, 0.3526], ["Si", 0.9968, 0.5022, 0.9988], ["Si", 0.1667, 0.8327, 0.0018], ["Si", 0.003, 0.0017, 0.0007], ["Si", 0.1679, 0.3346, 1.0], ["Si", 0.3348, 0.6648, 0.0008], ["Si", 0.3341, 0.1668, 0.0013], ["Si", 0.4985, 0.498, 0.0009], ["Si", 0.6676, 0.8365, 0.9988], ["Si", 0.5002, 0.9998, 0.9992], ["Si", 0.6667, 0.3326, 0.9992], ["Si", 0.8297, 0.669, 0.0013], ["Si", 0.8385, 0.1681, 0.9983], ["C", 0.1664, 0.6656, 0.0138], ["C", 0.3341, 0.0007, 0.0145], ["C", 0.1687, 0.1689, 0.0146], ["C", 0.3334, 0.4983, 0.0149], ["C", 0.5004, 0.8343, 0.0138], ["C", 0.5013, 0.3323, 0.0142], ["C", 0.663, 0.6677, 0.0141], ["C", 0.8356, 0.0014, 0.0136], ["C", 0.6696, 0.1672, 0.0125], ["C", 0.8308, 0.4999, 0.014], ["C", 0.0001, 0.8341, 0.0148], ["C", 0.0014, 0.3367, 0.013], ["Si", 0.1663, 0.666, 0.0567], ["Si", 0.3337, 0.0001, 0.057], ["Si", 0.167, 0.1672, 0.057], ["Si", 0.3332, 0.4994, 0.0571], ["Si", 0.5003, 0.8336, 0.0564], ["Si", 0.5004, 0.333, 0.0569], ["Si", 0.6655, 0.667, 0.0567], ["Si", 0.8336, 0.0002, 0.0563], ["Si", 0.6676, 0.1668, 0.056], ["Si", 0.8326, 0.4993, 0.0566], ["Si", 0.9998, 0.8336, 0.0571], ["Si", 0.0002, 0.3341, 0.0562], ["C", 0.1667, 0.5, 0.0709], ["C", 0.3333, 0.8333, 0.0709], ["C", 0.1667, 1.0, 0.0709], ["C", 0.3333, 0.3333, 0.0709], ["C", 0.5, 0.6667, 0.0709], ["C", 0.5, 0.1667, 0.0709], ["C", 0.6667, 0.5, 0.0709], ["C", 0.8333, 0.8333, 0.0709], ["C", 0.6667, 1.0, 0.0709], ["C", 0.8333, 0.3333, 0.0709], ["C", 0.0, 0.6667, 0.0709], ["C", 0.0, 0.1667, 0.0709], ["Si", 0.1667, 0.5, 0.1136], ["Si", 0.3333, 0.8333, 0.1136], ["Si", 0.1667, 1.0, 0.1136], ["Si", 0.3333, 0.3333, 0.1136], ["Si", 0.5, 0.6667, 0.1136], ["Si", 0.5, 0.1667, 0.1136], ["Si", 0.6667, 0.5, 0.1136], ["Si", 0.8333, 0.8333, 0.1136], ["Si", 0.6667, 1.0, 0.1136], ["Si", 0.8333, 0.3333, 0.1136], ["Si", 0.0, 0.6667, 0.1136], ["Si", 0.0, 0.1667, 0.1136], ["C", 0.1667, 0.6667, 0.1278], ["C", 0.3333, 0.0, 0.1278], ["C", 0.1667, 0.1667, 0.1278], ["C", 0.3333, 0.5, 0.1278], ["C", 0.5, 0.8333, 0.1278], ["C", 0.5, 0.3333, 0.1278], ["C", 0.6667, 0.6667, 0.1278], ["C", 0.8333, 0.0, 0.1278], ["C", 0.6667, 0.1667, 0.1278], ["C", 0.8333, 0.5, 0.1278], ["C", 0.0, 0.8333, 0.1278], ["C", 0.0, 0.3333, 0.1278], ["Si", 0.1667, 0.6667, 0.1704], ["Si", 0.3333, 0.0, 0.1704], ["Si", 0.1667, 0.1667, 0.1704], ["Si", 0.3333, 0.5, 0.1704], ["Si", 0.5, 0.8333, 0.1704], ["Si", 0.5, 0.3333, 0.1704], ["Si", 0.6667, 0.6667, 0.1704], ["Si", 0.8333, 0.0, 0.1704], ["Si", 0.6667, 0.1667, 0.1704], ["Si", 0.8333, 0.5, 0.1704], ["Si", 0.0, 0.8333, 0.1704], ["Si", 0.0, 0.3333, 0.1704], ["C", 1.0, 0.5, 0.1844], ["C", 0.1667, 0.8333, 0.1844], ["C", 0.0, 0.0, 0.1844], ["C", 0.1667, 0.3333, 0.1844], ["C", 0.3333, 0.6667, 0.1844], ["C", 0.3333, 0.1667, 0.1844], ["C", 0.5, 0.5, 0.1844], ["C", 0.6667, 0.8333, 0.1844], ["C", 0.5, 1.0, 0.1844], ["C", 0.6667, 0.3333, 0.1844], ["C", 0.8333, 0.6667, 0.1844], ["C", 0.8333, 0.1667, 0.1844], ["Si", 1.0, 0.5, 0.2272], ["Si", 0.1667, 0.8333, 0.2272], ["Si", 0.0, 0.0, 0.2272], ["Si", 0.1667, 0.3333, 0.2272], ["Si", 0.3333, 0.6667, 0.2272], ["Si", 0.3333, 0.1667, 0.2272], ["Si", 0.5, 0.5, 0.2272], ["Si", 0.6667, 0.8333, 0.2272], ["Si", 0.5, 1.0, 0.2272], ["Si", 0.6667, 0.3333, 0.2272], ["Si", 0.8333, 0.6667, 0.2272], ["Si", 0.8333, 0.1667, 0.2272], ["C", 0.1667, 0.6667, 0.2414], ["C", 0.3333, 0.0, 0.2414], ["C", 0.1667, 0.1667, 0.2414], ["C", 0.3333, 0.5, 0.2414], ["C", 0.5, 0.8333, 0.2414], ["C", 0.5, 0.3333, 0.2414], ["C", 0.6667, 0.6667, 0.2414], ["C", 0.8333, 0.0, 0.2414], ["C", 0.6667, 0.1667, 0.2414], ["C", 0.8333, 0.5, 0.2414], ["C", 0.0, 0.8333, 0.2414], ["C", 0.0, 0.3333, 0.2414], ["H", 0.1667, 0.6667, 0.2655], ["H", 0.3333, 0.0, 0.2655], ["H", 0.1667, 0.1667, 0.2655], ["H", 0.3333, 0.5, 0.2655], ["H", 0.5, 0.8333, 0.2655], ["H", 0.5, 0.3333, 0.2655], ["H", 0.6667, 0.6667, 0.2655], ["H", 0.8333, 0.0, 0.2655], ["H", 0.6667, 0.1667, 0.2655], ["H", 0.8333, 0.5, 0.2655], ["H", 0.0, 0.8333, 0.2655], ["H", 0.0, 0.3333, 0.2655], ["Zr", 0.4938, 0.1884, 0.862], ["Al", 0.6644, 0.8612, 0.9244], ["O", 0.3397, 0.4497, 0.7811], ["O", 0.2961, 0.5023, 0.7192], ["N", 0.344, 0.1809, 0.6604], ["O", 0.1601, 0.1338, 0.7945], ["Zr", 0.0726, 0.4038, 0.8652], ["O", 0.6745, 0.8483, 0.9626], ["O", 0.2791, 0.1511, 0.8637], ["O", 0.8239, 0.0082, 0.9074], ["O", 0.5415, 0.9179, 0.907], ["N", 0.2833, 0.9533, 0.9147], ["Al", 0.3751, 0.9893, 0.7938], ["Al", 0.7871, 0.0969, 0.875], ["Zr", 0.3336, 0.5062, 0.9334], ["N", 0.3898, 0.7413, 0.851], ["O", 0.0185, 0.7142, 0.9181], ["O", 0.4801, 0.47, 0.9637], ["Al", 0.5139, 0.019, 0.7246], ["Al", 0.6879, 0.5478, 0.8344], ["O", 0.1135, 0.0643, 0.912], ["Al", 0.0032, 0.6451, 0.6771], ["N", 0.6663, 0.3278, 0.6571], ["Zr", 0.3472, 0.5881, 0.8171], ["O", 0.695, 0.923, 0.8533], ["O", 0.8054, 0.9333, 0.7058], ["Al", 0.6224, 0.5512, 0.8989], ["Al", 0.7461, 0.8276, 0.8271], ["Al", 0.0302, 0.2492, 0.682], ["N", 0.1871, 0.8376, 0.798], ["Zr", 0.0454, 0.8833, 0.775], ["O", 0.9337, 0.9, 0.8169], ["Al", 0.631, 0.8434, 0.7193], ["O", 0.4616, 0.0783, 0.7587], ["O", 0.14, 0.5551, 0.8203], ["O", 0.6087, 0.6481, 0.82], ["O", 0.5982, 0.6764, 0.738], ["O", 0.4309, 0.7163, 0.7764], ["O", 0.9808, 0.5135, 0.9618], ["Al", 0.2931, 0.3149, 0.8794], ["O", 0.0302, 0.0171, 0.9637], ["N", 0.1502, 0.8283, 0.6598], ["N", 0.5423, 0.4231, 0.7073], ["N", 0.4426, 0.3803, 0.9073], ["Al", 0.1791, 0.9859, 0.8848], ["O", 0.1527, 0.6702, 0.7019], ["O", 0.1085, 0.9466, 0.7328], ["O", 0.3322, 0.647, 0.9645], ["N", 0.9612, 0.3365, 0.7074], ["O", 0.977, 0.4923, 0.655], ["Al", 0.5309, 0.9397, 0.8448], ["Al", 0.9081, 0.3114, 0.7484], ["O", 0.5372, 0.3805, 0.8442], ["Al", 0.5831, 0.2507, 0.776], ["O", 0.0296, 0.5671, 0.8697], ["O", 0.6455, 0.1266, 0.8584], ["Al", 0.4889, 0.3223, 0.9431], ["Al", 0.1948, 0.7617, 0.9286], ["Zr", 0.9604, 0.1086, 0.8073], ["O", 0.8332, 0.5283, 0.8235], ["O", 0.4698, 0.843, 0.7061], ["Zr", 0.3558, 0.3731, 0.6867], ["Al", 0.5021, 0.1538, 0.6745], ["O", 0.8653, 0.1486, 0.6567], ["Al", 0.1335, 0.5153, 0.7194], ["O", 0.8271, 0.6499, 0.655], ["Al", 0.8872, 0.5893, 0.9426], ["N", 0.7674, 0.4942, 0.9101], ["Al", 0.5876, 0.8925, 0.7794], ["Al", 0.3228, 0.8138, 0.6799], ["O", 0.6515, 0.331, 0.961], ["Al", 0.921, 0.6436, 0.8828], ["Zr", 0.9475, 0.5453, 0.7864], ["O", 0.6664, 0.8316, 0.6524], ["O", 0.6378, 0.9781, 0.7454], ["Zr", 0.1885, 0.7567, 0.8419], ["O", 0.3367, 0.1655, 0.9626], ["O", 0.1487, 0.195, 0.6994], ["O", 0.0667, 0.4931, 0.7566], ["O", 0.5419, 0.3919, 0.7745], ["N", 0.7722, 0.3608, 0.7635], ["O", 0.9933, 0.9893, 0.6554], ["O", 0.2691, 0.6605, 0.9112], ["Al", 0.8221, 0.9612, 0.6685], ["O", 0.6384, 0.1799, 0.7038], ["O", 0.3318, 0.6861, 0.655], ["Zr", 0.1695, 0.008, 0.6898], ["O", 0.4562, 0.1704, 0.8096], ["O", 0.4968, 0.0019, 0.9629], ["O", 0.8303, 0.5211, 0.7012], ["O", 0.0657, 0.8236, 0.8653], ["O", 0.1718, 0.3326, 0.9622], ["O", 0.8226, 0.6725, 0.9651], ["Zr", 0.004, 0.1717, 0.9306], ["Al", 0.4341, 0.7395, 0.8905], ["N", 0.8908, 0.6759, 0.7648], ["O", 0.7583, 0.6505, 0.8687], ["O", 0.5158, 0.5017, 0.6538], ["O", 0.1705, 0.3529, 0.6552], ["O", 0.3619, 0.0062, 0.7012], ["N", 0.273, 0.3959, 0.8423], ["O", 0.5163, 0.96, 0.8057], ["O", 0.8609, 0.1756, 0.9615], ["O", 0.5618, 0.1944, 0.9104], ["O", 0.7496, 0.9358, 0.796], ["Al", 0.6709, 0.4943, 0.6738], ["O", 0.3687, 0.9689, 0.8518], ["Al", 0.4695, 0.0159, 0.9253], ["Al", 0.1795, 0.0052, 0.944], ["Al", 0.7469, 0.3178, 0.9186], ["O", 0.9388, 0.2076, 0.7742], ["O", 0.4851, 0.9963, 0.6543], ["Zr", 0.3506, 0.3017, 0.8072], ["Zr", 0.695, 0.5236, 0.7421], ["Al", 0.8011, 0.3373, 0.6877], ["N", 0.1619, 0.3517, 0.9015], ["Al", 0.4144, 0.5774, 0.7508], ["N", 0.5455, 0.6718, 0.909], ["O", 0.8643, 0.2672, 0.8999], ["O", 0.1683, 0.8416, 0.9645], ["O", 0.9392, 0.1983, 0.8481]]}, "definitions": "The barrier for holes is the channel's valence edge less the insulator's, and that for electrons is the insulator's conduction edge less the channel's. By our own rule, the glass's valence edge passes over one filled level for every 20 anions, which in oxides usually puts it 0.2 to 0.7 eV under the highest, and with nitrogen can put it further. Its conduction edge passes over up to as many empty levels that are spread over fewer than ten atoms.", "run_times": ["r²SCAN and HSE06 on the channel's crystal (8 atoms): 8 s on 16 vCPUs (Intel Xeon).", "melt, quench and vibrations of the glass with PET-MAD, 6 runs (115 atoms): 2,243 to 3,361 s each on 4 vCPUs (AMD EPYC).", "r²SCAN relaxation of the glass in the DFT code, 6 runs (115 atoms): 124 to 427 s each on 16 vCPUs (AMD EPYC).", "levels of the glass in the DFT code, once with HSE06 and twice with dielectric-dependent PBE0, 6 runs (115 atoms): 169 to 324 s each on 16 vCPUs (AMD EPYC, Intel Xeon).", "melt and quench of the insulator on the channel with PET-MAD, 10 runs (289 atoms): 1,290 to 4,561 s each on 16 vCPUs (AMD EPYC).", "r²SCAN relaxation of the stack in the DFT code, 10 runs (385 atoms): 181 to 527 s each on 16 vCPUs (AMD EPYC, Intel Xeon)."]}